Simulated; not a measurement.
{"formula": "Cs2Ga2O(BO3)2", "space_group": "P2_1/c", "property": "elastic stiffness", "method": {"name": "r²SCAN, from the stresses under strains of about 1% with the atoms relaxed, at 0 K", "program": "dft", "known_error": "In our tests of r²SCAN on semiconductors and insulators without moments, the bulk modulus was typically 6% from the measured one (167 crystals), and the shear modulus 4%, mostly too high (57)."}, "notes": ["The constants are the independent ones, in Voigt's notation, with x along a and y in the plane of a and b.", "The first three moduli are a polycrystal's, as Hill's means of Reuss's and Voigt's bounds, and they give the sound speeds and the Debye temperature. The hydrostatic bulk modulus is a single crystal's, in the limit of zero pressure. The minimum conductivity is Cahill's estimate of what vibrations alone would carry in the same solid fully disordered, at high temperature, and isn't the crystal's.", "An elastically stable crystal can still have unstable vibrations.", "The remaining notes are on the crystal's structure and ground state.", "The gap in r²SCAN is typically 20 to 30% too narrow, by our tests."], "structure": {"cell": {"a": 8.83, "b": 8.082, "c": 12.222, "beta": 103.58}, "sites": [["Cs", "4e", 0.0348, 0.1218, 0.1312], ["Cs", "4e", 0.4269, 0.6183, 0.846], ["Ga", "4e", 0.1864, 0.5605, 0.1308], ["Ga", "4e", 0.339, 0.1099, 0.8885], ["B", "4e", 0.1466, 0.1122, 0.4234], ["B", "4e", 0.332, 0.6475, 0.5641], ["O", "4e", 0.0204, 0.013, 0.3783], ["O", "4e", 0.1835, 0.2348, 0.3567], ["O", "4e", 0.203, 0.7223, 0.5876], ["O", "4e", 0.2412, 0.0833, 0.5283], ["O", "4e", 0.3112, 0.0068, 0.0164], ["O", "4e", 0.3114, 0.532, 0.2703], ["O", "4e", 0.4749, 0.7242, 0.5925]], "relaxed_in": "r²SCAN", "starting_structure": "a measured one from the Crystallography Open Database"}, "values": {"bulk_modulus_GPa": 35.2, "shear_modulus_GPa": 17.1, "young_modulus_GPa": 44.3, "poisson_ratio": 0.29, "elastically_stable": true, "elastic_constants_GPa": {"C11": 51.1, "C12": 28.4, "C13": 15.8, "C22": 58.3, "C23": 32.3, "C33": 63.3, "C44": 23.3, "C55": 15.9, "C66": 21.1, "C15": 4.1, "C25": -3.2, "C35": 5.2, "C46": -1.5}, "density_g_per_cm3": 4.22, "hydrostatic_bulk_modulus_GPa": 34.3, "bulk_modulus_bounds_GPa": [34.3, 36.2], "shear_modulus_bounds_GPa": [15.8, 18.5], "universal_anisotropy_index": 0.9, "bulk_over_shear_modulus": 2.06, "young_moduli_along_x_y_z_GPa": [35.1, 29.8, 42.1], "linear_compressibilities_along_x_y_z_per_TPa": [14.7, 3.61, 10.8], "longitudinal_sound_speed_km_per_s": 3.71, "transverse_sound_speed_km_per_s": 2.02, "mean_sound_speed_km_per_s": 2.25, "debye_temperature_K": 264, "minimum_lattice_thermal_conductivity_W_per_m_K": 0.67}, "ground_state": {"method": "r²SCAN", "program": "dft", "energy_above_hull_meV_per_atom": 0, "magnetic_order": "none"}, "run_times": {"this_property": ["r²SCAN relaxation in a fixed cell for the elastic constants, 9 runs (52 atoms, 24 k-points): from 29 s to 91 s (both of those: 6 steps) on 16 vCPUs, summing to 8.7 min."]}}